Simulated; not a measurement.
{"formula": "BaSiTeO6", "space_group": "P-31c", "property": "effective masses", "method": {"name": "r²SCAN without spin–orbit coupling or phonons, as the bare bands' conductivity masses, averaged over each edge's carriers at 300 K", "program": "The DFT code and BoltzTraP2 26.3.1", "known_error": "We have no test on bands as narrow as its holes', whose masses depend strongly on the functional, and whose real carriers often hop as small polarons, while in our tests the electrons' masses of 12 semiconductors were 8% off HSE06's."}, "notes": ["A carrier's mass is the harmonic mean over directions.", "The distance to the next band is the least at one k-point, among the states within 0.1 eV of the edge.", "Coordinates of k are in the reciprocal axes of the conventional cell.", "The remaining notes are on the crystal's structure and ground state.", "The gap in r²SCAN is typically 20 to 30% too narrow, by our tests."], "structure": {"cell": {"a": 4.981, "c": 11.694}, "sites": [["Ba", "2b", 0, 0, 0], ["Si", "2c", "1/3", "2/3", 0.25], ["Te", "2d", "2/3", "1/3", 0.25], ["O", "12i", 0.0186, 0.3964, 0.1603]], "relaxed_in": "r²SCAN", "starting_structure": "a calculated one from the Alexandria database"}, "values": {"electron_mass_mₑ": 0.6, "electron_masses_by_direction_mₑ": {"in the ab plane": 0.49, "along c": 1.1}, "electron_density_of_states_mass_mₑ": 0.61, "effective_density_of_conduction_states_at_300_K_per_cm3": 1.2e+19, "conduction_bottom_at": "Γ", "distance_to_the_next_conduction_band_eV": 0.24, "hole_mass_mₑ": 5.7, "hole_masses_by_direction_mₑ": {"in the ab plane": 5.5, "along c": 6.2}, "hole_density_of_states_mass_mₑ": 18, "effective_density_of_valence_states_at_300_K_per_cm3": 1.9e+21, "valence_top_at": "near k = (0.3, −0.13, 0.06)", "distance_to_the_next_valence_band_eV": 0.0}, "ground_state": {"method": "r²SCAN", "program": "dft", "energy_above_hull_meV_per_atom": 18, "magnetic_order": "none"}, "run_times": {"this_property": ["r²SCAN single point with band energies, 2 runs (18 atoms, 48 k-points): 11 s (bands at 1 k-point) and 13 s (bands at 40 k-points) on 4 vCPUs (AMD EPYC).", "r²SCAN single point with band energies, 4 runs (18 atoms, 48 k-points): from 10 s (bands at 155 k-points) to 22 s (bands at 320 k-points) on 16 vCPUs (AMD EPYC), summing to 73 s.", "BoltzTraP2, band interpolation and Boltzmann transport (18 atoms, 10 bands, 393 irreducible k-points): 7 s on 4 vCPUs (AMD EPYC).", "Together these used 22 vCPU-minutes."]}}